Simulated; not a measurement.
{"formula": "Bi12RuO20", "space_group": "I23", "property": "band gap", "method": {"name": "HSE06, without phonons or spin–orbit coupling, but for the values that name the coupling", "program": "dft"}, "notes": ["The change that spin–orbit coupling makes to the gap is from HSE06 made self-consistent with it.", "HSE06's band edges weren't searched for again with the coupling, so its gap with that may really be narrower."], "caution": "The crystal's structure or ground state is in some doubt; see the notes after the results.", "values": {"band_gap_eV": 2.08, "gap_type": "direct", "valence_top_at": "H", "conduction_bottom_at": "H", "least_direct_gap_eV": 2.08, "band_gap_with_spin_orbit_eV": 1.76, "gap_type_with_spin_orbit": "indirect, but nearly direct", "least_direct_gap_with_spin_orbit_eV": 1.78}, "structure": {"cell": {"a": 10.234}, "sites": [["Bi", "24f", 0.0166, 0.176, 0.3199], ["Ru", "2a", 0, 0, 0], ["O", "8c", 0.192, 0.192, 0.192], ["O", "8c", 0.3938, 0.3938, 0.3938], ["O", "24f", 0.0117, 0.3663, 0.7458]], "relaxed_in": "r²SCAN", "starting_structure": "a calculated one from the Materials Project"}, "ground_state": {"method": "r²SCAN", "program": "dft", "energy_above_hull_meV_per_atom": 41, "band_gap_eV": 1.12, "band_gap_with_spin_orbit_eV": 0.86, "magnetic_order": "none"}, "notes_on_the_results": {"notes": ["The valence bands are as high at P, to within 0.01 eV.", "The remaining notes are on the crystal's structure and ground state.", "One compound that might be among its lowest competing phases, Bi₁₅Ru₁₆O₅₅ (from the Materials Project, space group Cm, with 172 atoms in its primitive cell), went uncalculated, so the energy above the hull may be too low.", "The ground state's band edges weren't searched for again with spin–orbit coupling, so its gap with that may be too wide."], "on_the_method": {"known_error": "In our tests on 13 compounds of Ru, Rh or Os without moments, to which it gave under 2.3 eV, HSE06's gap was always wider than the measured one, by 0.35 eV on average."}}, "run_times": {"this_property": ["HSE06 single point with band energies, 2 runs (33 atoms): 36 s (2×2×2 k-mesh, bands at 2 k-points) and 65 s (3×3×3 k-mesh, bands at 5 k-points) on 16 vCPUs (AMD EPYC).", "HSE06+SOC single point with band energies (33 atoms, 2×2×2 k-mesh, bands at 2 k-points): 3.4 min on 32 vCPUs (AMD EPYC).", "Together these used 2.3 vCPU-hours."]}}